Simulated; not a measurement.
{"formula": "Rb2TcI2Br4", "space_group": "C2/m", "property": "magnetic ground state among collinear orders", "method": {"name": "r²SCAN+rVV10", "program": "dft", "known_error": "On insulators without a U in our tests, it told rightly whether a magnet has a net moment or is an antiferromagnet in 124 of 135, missed measured ordered moments by 0.4 μB on average, and gave an order to 9 of 22 that really have none. Its competing phases and elements may have used any of our builds. Put on one zero, their energies agreed within 0.13 meV per atom in nine of ten, but about one magnetic run in fifty ended in another state."}, "notes": ["The moments are spins alone, and a site's is that within a sphere whose radius is about 0.4 of its atom's shortest bond. That holds only a third to three quarters of a 4d or 5d ion's spin.", "The values with spin–orbit coupling rest on a further run, with no atom moved and the spins started along c. All the others leave it out.", "Without a U, the gap in r²SCAN+rVV10 of a compound with moments on an open d shell can be several times too narrow.", "With spin–orbit coupling a gap in r²SCAN+rVV10 is usually too narrow, so it needn't be nearer the real one than the gap without."], "caution": "Some of these results are doubtful; see the notes after them.", "structure": {"cell": {"a": 13.174, "b": 7.555, "c": 7.584, "beta": 124.99}, "sites": [["Rb", "4i", 0.2501, 0, 0.7644], ["Tc", "2a", 0, 0, 0], ["I", "4i", 0.2532, 0, 0.2779], ["Br", "8j", 0.0115, 0.2358, 0.7768]], "relaxed_in": "r²SCAN+rVV10", "starting_structure": "a calculated one from the Alexandria database"}, "values": {"magnetic_order": "antiferromagnetic", "kind_of_order_is_decided_in_this_method": true, "net_moment_μB_per_formula_unit": 0.0, "site_moments_μB": {"Tc": [2.21, -2.21], "Br": [0.03, -0.03]}, "with_spin_orbit": {"sizes_of_spin_moments_μB": {"Tc": 2.2}}, "without_it_on_the_same_k_points": {"sizes_of_spin_moments_μB": {"Tc": 2.21}}, "list_of_orders": [{"order": "the ground state's order (spins opposed in none of the Tc–Tc pairs at 7.55 Å and 2/3 at 7.59 Å)", "energy_meV_per_magnetic_atom": -14.5}, {"order": "spins opposed in all of the Tc–Tc pairs at 7.55 Å and 2/3 at 7.59 Å", "energy_meV_per_magnetic_atom": -11.1}, {"order": "spins opposed in all of the Tc–Tc pairs at 7.55 Å and 1/3 at 7.59 Å", "energy_meV_per_magnetic_atom": -9.4}, {"order": "spins opposed in none of the Tc–Tc pairs at 7.55 Å and 1/3 at 7.59 Å", "energy_meV_per_magnetic_atom": -9.3}, {"order": "parallel spins", "energy_meV_per_magnetic_atom": 0}]}, "ground_state": {"method": "r²SCAN+rVV10", "program": "dft", "energy_above_hull_meV_per_atom": 9}, "notes_on_the_results": {"notes": ["By their coarse meshes of k-points, the list's energies can be several meV off.", "Spins are parallel out to 7.55 Å, and opposed in 2/3 of the Tc–Tc pairs at 7.59 Å and in all at 7.61 Å. The spins form alternating (100) layers, 5.4 Å apart. With its spins parallel, the net moment is 3.00 μB per formula unit, which counts the spin outside the spheres too.", "This is the lowest state found from seven collinear starts. The list's distances and energies, per Tc, are from rougher runs with fewer k-points, on the structure relaxed from parallel spins. With the full k-points, and relaxed only where that promised a gain, this state lies 14.4 meV per Tc below parallel spins. Relaxing this order promised next to no gain, so its structure is the one to which the parallel start relaxed. The list leaves out further states, from −9.1 up."]}}